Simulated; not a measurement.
{"formula": "WO3N2H4", "space_group": "P3_221", "property": "refractive index and optical absorption", "method": {"name": "r²SCAN+U+rVV10 by independent particles, moved to HSE06's gap, without excitons, local fields, phonons or spin–orbit coupling", "program": "dft", "known_error": "In our tests on 54 crystals with direct gaps over 1.2 eV, it missed the refractive index measured below the gap by 3% on average, while Abbe numbers were about a quarter too high, and absorption near the edge was often only half the measured."}, "notes": ["Local fields would lower the index and the absorption most for light polarised perpendicular to its chains. If p, d or f levels of W form a band edge, spin–orbit coupling mixes them, which can brighten a weak or forbidden transition, though not one that parity forbids, and can shrink the spread between polarisations.", "The onsets share the error of HSE06's gap. In our tests on 35 oxides of early transition metals to which it gave over 4 eV, HSE06's gap was always wider than the measured one, mostly an edge of absorption, by 1.0 eV on average.", "Coordinates of k are in the reciprocal axes of the conventional cell.", "The remaining notes are on the crystal's structure and ground state.", "In our tests on oxides, the gap in r²SCAN with a U missed measured ones by 0.5 eV on average, and was about as often too wide as too narrow.", "With spin–orbit coupling a gap in r²SCAN+U+rVV10 is usually too narrow, so it needn't be nearer the real one than the gap without."], "caution": "Some of these results are doubtful; see the notes after them.", "structure": {"cell": {"a": 5.749, "c": 9.195}, "sites": [["W", "3a", 0.1915, 0, "2/3"], ["O", "3b", 0.7995, 0, "1/6"], ["O", "6c", 0.2378, 0.4936, 0.2527], ["N", "6c", 0.006, 0.2567, 0.7547], ["H", "6c", 0.1242, 0.4512, 0.7199], ["H", "6c", 0.184, 0.3883, 0.9457]], "relaxed_in": "r²SCAN+U+rVV10 (U = 3 eV on W)", "starting_structure": "a measured one from the Crystallography Open Database"}, "values": {"refractive_index_at_long_wavelengths": 1.96, "electronic_permittivity": 3.83, "refractive_index_at_589_nm": 2.0, "refractive_index_at_589_nm_by_polarisation": {"across c": 1.99, "along c": 2.03}, "birefringence_at_long_wavelengths": 0.042, "birefringence_at_589_nm": 0.048, "abbe_number": 30, "onset_of_direct_absorption_at_1_per_μm_eV": 4.81, "onset_above_band_gap_eV": 0.15, "onset_of_direct_absorption_at_10_per_μm_eV": 4.99, "direct_absorption_at_589_nm_per_μm": 0, "efficiency_of_an_ideal_solar_cell_0.5_μm_thick_by_direct_absorption_percent": 0.0}, "ground_state": {"method": "r²SCAN+U+rVV10", "program": "dft", "energy_above_hull_meV_per_atom": 101, "magnetic_order": "none"}, "notes_on_the_results": {"notes": ["Every transition is moved up by 0.89 eV, which makes the least direct gap 4.79 eV, as in HSE06. The band gap in HSE06 is 4.65 eV, and without phonons nothing is absorbed between the two.", "The transition across r²SCAN+U+rVV10's least direct gap, at a point near k = (0, 0, 0.17), is weak: its Kane energy 2|p|²/m is 0.22 eV, as a mean over polarisations (0.33 across c and 0.00 along c). The first transition at that point whose mean Kane energy is 1 eV or more lies 1.26 eV higher.", "Some polarisation reaches 1 per μm at 4.80 eV, and at 4.95 eV all of them do, a spread of 0.15 eV. By axis, it is first reached at 4.80 eV across c and 4.95 eV along c.", "Up to 12 eV, the mean ε₂, smoothed by 0.1 eV, has peaks of 6.5 at 6.2 eV, 4.6 at 10.1 eV and 4.1 at 11.3 eV.", "Spin–orbit coupling, which is left out, narrows the least direct gap by 0.17 eV, and may move the onsets by as much."]}, "run_times": {"this_property": ["HSE06 single point with band energies (30 atoms, 36 k-points, bands at 8 k-points): 51 s on 16 vCPUs (AMD EPYC).", "r²SCAN+U+rVV10 single point with independent-particle optics (30 atoms, 196 k-points, 152 bands, k·p interpolation between the k-points): 33 s on 16 vCPUs (AMD EPYC).", "r²SCAN+U+rVV10 single point with independent-particle optics (30 atoms, 196 k-points, 1 k-point for the optics, 59 empty bands): 20 s on 16 vCPUs (AMD EPYC).", "Together these used 28 vCPU-minutes."]}}